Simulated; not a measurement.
{"formula": "ZnGa2S4", "space_group": "I-4", "property": "Seebeck coefficient against doping and temperature", "of": {"carriers": "holes"}, "method": {"name": "Boltzmann equation at a constant relaxation time, on r²SCAN's bands with spin–orbit coupling", "program": "The DFT code and BoltzTraP2 26.3.1"}, "notes": ["BoltzTraP2 interpolated the bands from 340 k-points that symmetry leaves distinct, and misses further points near the edges by about 1 meV.", "Each mass is that of one parabolic band with as many holes and the same conductivity or Seebeck coefficient.", "The values without an axis are for grains of all orientations side by side.", "While one sign of carrier conducts, the coefficient depends on how the relaxation time changes with energy, and not on its length. The second set of values has scattering in proportion to the density of states, which in doped crystals missed measurements by more, nearly always falling short, and sometimes had the wrong sign.", "Doping only moves the Fermi level in the static crystal's bands, which is crude at 10²¹ per cm³. Phonon drag and polarons are left out, and whether the crystal can be so doped or so heated isn't calculated.", "The remaining notes are on the crystal's structure and ground state.", "The gap in r²SCAN is typically 20 to 30% too narrow, by our tests."], "caution": "Some of these results are doubtful; see the notes after them.", "structure": {"cell": {"a": 5.311, "c": 10.399}, "sites": [["Zn", "2a", 0, 0, 0], ["Ga", "2b", 0, 0, 0.5], ["Ga", "2c", 0, 0.5, 0.25], ["S", "8g", 0.241, 0.2503, 0.6301]], "relaxed_in": "r²SCAN", "starting_structure": "a calculated one from the Materials Project"}, "values": {"net_doping_per_cm3": [1e+18, 1e+19, 1e+20, 1e+21], "seebeck_coefficient_microvolt_per_K": {"300 K": [639, 442, 253, 99], "600 K": [742, 544, 348, 166], "900 K": [794, 595, 398, 206]}, "seebeck_coefficient_with_scattering_by_density_of_states_microvolt_per_K": {"300 K": [550, 354, 176, 57], "600 K": [665, 467, 274, 105], "900 K": [726, 528, 331, 148]}, "seebeck_coefficient_by_axis_microvolt_per_K": {"a": {"300 K": [637, 440, 251, 99], "600 K": [740, 542, 346, 163], "900 K": [791, 593, 395, 204]}, "c": {"300 K": [642, 445, 255, 100], "600 K": [746, 548, 352, 170], "900 K": [798, 600, 402, 211]}}, "conductivity_over_relaxation_time_1e18_per_ohm_m_s": {"300 K": [0.024, 0.24, 2.4, 24], "600 K": [0.023, 0.23, 2.3, 22], "900 K": [0.02, 0.2, 2.0, 19]}, "conductivity_over_relaxation_time_by_axis_1e18_per_ohm_m_s": {"a": {"300 K": [0.024, 0.24, 2.4, 23], "600 K": [0.022, 0.22, 2.2, 21], "900 K": [0.02, 0.2, 1.9, 18]}, "c": {"300 K": [0.025, 0.25, 2.5, 25], "600 K": [0.024, 0.24, 2.4, 23], "900 K": [0.021, 0.21, 2.1, 20]}}, "fermi_level_below_the_valence_band_top_eV": {"300 K": [-0.12, -0.06, 0.01, 0.12], "600 K": [-0.3, -0.18, -0.06, 0.09], "900 K": [-0.52, -0.34, -0.16, 0.04]}, "conductivity_mass_in_electron_masses": {"300 K": [1.2, 1.2, 1.2, 1.2], "600 K": [1.2, 1.2, 1.2, 1.3], "900 K": [1.4, 1.4, 1.4, 1.5]}, "seebeck_mass_in_electron_masses": {"300 K": [3.1, 3.1, 3.2, 3.6], "600 K": [3.4, 3.4, 3.5, 3.5], "900 K": [3.4, 3.4, 3.4, 3.4]}, "highest_power_factor_over_relaxation_time_1e10_W_per_m_K2_s": {"300 K": 24, "600 K": 60, "900 K": 81}, "doping_at_that_power_factor_per_cm3": {"300 K": 7e+20, "600 K": 1e+21, "900 K": 1e+21}, "seebeck_coefficient_at_that_power_factor_microvolt_per_K": {"300 K": 119, "600 K": 166, "900 K": 206}, "gap_of_these_bands_eV": 2.9}, "ground_state": {"method": "r²SCAN", "program": "dft", "energy_above_hull_meV_per_atom": 0, "magnetic_order": "none"}, "notes_on_the_results": {"notes": ["The bands have a gap of 2.90 eV, against a gap of 2.93 eV without spin–orbit coupling.", "Within 0.3 eV of their top, the valence bands have maxima at Γ (one valley, shared by 2 bands) and at Γ (one valley, 0.08 eV lower).", "The highest power factor is sought among the dopings of 10¹⁷ to 10²¹ per cm³ that give the coefficient the carriers' own sign, and leave the Fermi level within 0.5 eV of the gap. At 600 and 900 K it is still rising at one of those limits."], "on_the_method": {"known_error": "In our only tests with gaps over 1 eV in r²SCAN, on three oxides and TiCoSb, whose gaps reach 2.2 eV, it fell short of all 14 measured coefficients, typically by a third."}}, "run_times": {"this_property": ["r²SCAN+SOC single point with band energies, 3 runs (7 atoms, 75 k-points): from 10 s (bands at 39 k-points) to 19 s (bands at 186 k-points) on 16 vCPUs (AMD EPYC), summing to 42 s.", "BoltzTraP2, band interpolation and Boltzmann transport (7 atoms, 16 bands, 340 irreducible k-points): 8 s on 4 vCPUs (Intel Xeon).", "BoltzTraP2, band interpolation and search for valleys (7 atoms, 16 bands, 340 irreducible k-points): 3 s on 4 vCPUs (Intel Xeon).", "Together these used 12 vCPU-minutes."]}}